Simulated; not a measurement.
{"formula": "Li(NH3)I", "space_group": "Cmc2_1", "property": "band gap under pressure", "method": {"name": "r²SCAN+rVV10, from cells of slightly less and more volume with the shape and atoms relaxed, at 0 K", "program": "dft", "known_error": "In our tests of r²SCAN on nine mostly stiff crystals without moments, the gap's dE/d ln V was on average 1.0 eV from the measured one and its dE/dP 7 meV per GPa, though a soft crystal's error per GPa can be many times that."}, "notes": ["Its molecules, chains or layers are only weakly bound to one another, so the modulus, and any slope per GPa, is rough.", "The slopes leave out spin–orbit coupling, which can change them.", "The remaining notes are on the crystal's structure and ground state.", "The gap in r²SCAN+rVV10 is typically 20 to 30% too narrow, by our tests.", "With spin–orbit coupling a gap in r²SCAN+rVV10 is usually too narrow, so it needn't be nearer the real one than the gap without."], "structure": {"cell": {"a": 4.523, "b": 14.207, "c": 5.894}, "sites": [["Li", "4a", 0, 0.1739, 0], ["N", "4a", 0, 0.0726, 0.235], ["H", "4a", 0, 0.1023, 0.3921], ["H", "8b", 0.179, 0.0292, 0.2305], ["I", "4a", 0, 0.3468, 0.2243]], "relaxed_in": "r²SCAN+rVV10", "starting_structure": "a calculated one from the Materials Project"}, "values": {"gap_slope_with_pressure_meV_per_GPa": 206, "gap_slope_with_log_volume_eV": -2.79, "least_direct_gap_slope_with_log_volume_eV": -2.79, "hydrostatic_bulk_modulus_GPa": 13.6}, "ground_state": {"method": "r²SCAN+rVV10", "program": "dft", "energy_above_hull_meV_per_atom": 0, "band_gap_eV": 4.69, "band_gap_with_spin_orbit_eV": 4.4, "magnetic_order": "none"}, "notes_on_the_results": {"notes": ["With 2% less and more volume (steps of 0.02 in ln V), and the shape and atoms relaxed, the pressure changes by +0.29 and −0.26 GPa, which is a bulk modulus of 13.6 GPa. Each 1% of volume changes a by 0.25%, b by 0.28% and c by 0.47%.", "The r²SCAN+rVV10 gap changes by +57 meV when squeezed and by −55 meV when stretched, so dE/d ln V is −2.79 eV and dE/dP is 205.6 meV per GPa.", "The gap stays direct, so the least direct gap has nearly the same slope.", "The remaining notes are on the crystal's structure and ground state.", "The crystal's relaxation began in space group P2_1 with 12 atoms in the primitive cell, and ended within 0.03 Å of the higher symmetry of space group Cmc2_1."]}, "run_times": {"this_property": ["r²SCAN+rVV10 relaxation in a fixed cell, 7 runs (12 atoms, 200 k-points): from 10 s (1 step) to 32 s (9 steps) on 16 vCPUs (AMD EPYC), summing to 2.2 min.", "r²SCAN+rVV10 single point with band energies, 3 runs (12 atoms, 54 k-points): from 8 s (bands at 74 k-points) to 9 s (bands at 53 k-points) on 16 vCPUs (AMD EPYC), summing to 25 s.", "Together these used 42 vCPU-minutes."]}}